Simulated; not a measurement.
{"title": "The residual resistivity of TaN (WC type) with vacancies on sites of Ta, 5.9 for each 100 of all its sites, which is 12% of its Ta sites", "composition, at.%": {"Ta": 46.9, "N": 53.1}, "the perfect crystal": "TaN (WC type), P-6m2 (187)", "series": ["The residual resistivity of TaN (WC type) with vacancies on sites of Ta", "The residual resistivity of TaN (WC type) with defects, about 6 for each 100 of all the crystal's sites", "The residual resistivity of nitrides with vacancies on sites of the other element, about 6 for each 100 of all the crystal's sites"], "method": "The Kubo–Greenwood formula, summed by our own script on the levels and velocities of plane-wave PAW DFT in VASP 6.6.1, in r²SCAN, PBEsol and LDA, all on structures that PBEsol relaxed at 520 eV on 2×2×2 k-points. Each method has one self-consistent run on each cell, on 8 other inequivalent k-points, at 400 eV, with a Gaussian smearing of 0.1 eV and the PBE PAW datasets N and Ta. The runs have no spin, and no moments were tried. A periodic cell conducts perfectly by itself, so each one's conductivity, as a mean over directions, was summed with an added scattering rate η of 0.1 to 0.5 eV (a Lorentzian's half width), and fitted to 1/(ρ + aη) + cη. The result is the cells' mean ρ, and the extrapolation is our own. The atoms are at rest, so it leaves out phonons, as well as grain boundaries, surfaces, spin–orbit coupling and localisation beyond the cell.", "structures found by": "Three supercells of different shapes each had 102 Ta and 102 N sites. In each, 12 random Ta atoms were taken out. Each cell was shaken and relaxed on the learned potential PET-MAD, and PBEsol then relaxed its atoms and its cell. The disorder is frozen in, and wasn't annealed. We didn't calculate whether the crystal would hold so much, or would hold it in this form, so a real film may instead have other defects, clusters or a second phase.", "our tests": "We compared about 680 of our results with about 3 defects for each 100 sites, in PBEsol, with the dilute limit by another method and program, which they needn't match exactly. In hosts with ample carriers, about 530 defects with no spin gave a median of 0.99 times that limit, with four fifths between 0.78 and 1.22 times, and all between 0.3 and 2.5. Another 70 weak scatterers, whose limit is under 5 µΩ·cm, gave 0.8 to 2.3 times, and 34 that were run with spin 0.2 to 1.9. In semimetals and other hosts with few carriers, 46 gave 0.1 to 3.3 times. That leaves out the cases that we call unresolved and ten whose guests lay in another place, and no larger amount was compared. The functionals share these errors, so their spread is no bound on them.", "lab check": "This method narrowly passed its lab check on crystals. r²SCAN (or PBEsol, for three with moments) was off by a factor of 1.32 on average, where our limit for passing is 1.35, against the measured residual resistivities of 21 crystals with 2 to 26% of vacancies or solutes. It gave 0.6 to 1.3 times the measured value, but 3.5 times for one nitride whose perfect crystal is unstable. It put in the right order all ten pairs that differ only in amount, and whose measured values differ by over 20%. None had interstitials or exchanged atoms, and none was of NiAl, TiN, Ru, Mo, Rh or Ir.", "doubts": ["Some of these results are doubtful; see the notes after them."], "results": {"r²SCAN": {"the residual resistivity, in µΩ·cm": 615, "the same from each cell alone, µΩ·cm": [662, 637, 545], "the same from η of 0.2 to 0.6 eV, µΩ·cm": 611, "the same for the perfect crystal, which should give zero, µΩ·cm": 268.8, "states at the Fermi level, per eV and atom": 0.17}, "PBEsol": {"the residual resistivity, in µΩ·cm": 530, "the same from each cell alone, µΩ·cm": [579, 535, 477], "the same from η of 0.2 to 0.6 eV, µΩ·cm": 524, "the same for the perfect crystal, which should give zero, µΩ·cm": 179.2, "states at the Fermi level, per eV and atom": 0.21, "the perfect crystal's states there": 0.033}, "LDA": {"the residual resistivity, in µΩ·cm": 519, "the same from each cell alone, µΩ·cm": [569, 523, 465], "the same from η of 0.2 to 0.6 eV, µΩ·cm": 512, "the same for the perfect crystal, which should give zero, µΩ·cm": 178.3, "states at the Fermi level, per eV and atom": 0.21, "the perfect crystal's states there": 0.033}}, "the methods' range, as % of their mean": 17, "the resistivity over the number of defects for each 100 of all the sites, µΩ·cm": {"r²SCAN": 100, "PBEsol": 90, "LDA": 88}, "each element's rough share of the states at the Fermi level within the atoms' spheres, in r²SCAN, %": {"Ta": 89, "N": 11}, "the relaxed cells, in PBEsol": {"density, g/cm³": 13.8, "the perfect crystal's density, g/cm³": 15.2, "swelling over the perfect crystal with as many sites, % by volume (unsure by 0.5 points or more)": -1.9, "the largest principal strain of any cell against the perfect crystal, at equal volumes, % (unsure by up to 2 points)": 1.8, "rms move of the atoms from their sites, Å": 0.11, "shortest and typical distance from an atom of the first element to the nearest of the second, Å": {"Ta–Ta": [2.76, 2.82], "Ta–N": [1.84, 2.12], "N–N": [2.56, 2.75]}}, "the first cell": {"vectors, Å": [[8.775, 0.016, -8.419], [5.858, 10.154, 5.602], [7.312, -7.626, 8.433]], "atoms, Å": [["N", 1.45, 0.84, 1.46], ["N", 7.3, -4.25, 7.01], ["N", 5.96, -1.63, 4.24], ["N", 4.41, 0.89, -1.33], ["N", 4.46, 0.73, 1.42], ["N", 4.52, 0.8, 4.17], ["N", 10.24, -4.24, 4.22], ["N", 10.23, -4.25, 7.07], ["N", 2.83, 3.41, 1.41], ["N", 8.81, -1.71, 1.36], ["N", 8.8, -1.72, 4.2], ["N", 8.78, -1.72, 7.02], ["N", 7.32, 0.9, -4.15], ["N", 7.35, 0.77, -1.43], ["N", 7.35, 0.77, 1.47], ["N", 7.37, 0.86, 4.17], ["N", 7.35, 0.83, 6.99], ["N", 5.83, 3.52, 1.52], ["N", 5.95, 3.37, 4.19], ["N", 4.3, 5.97, 4.19], ["N", 13.15, -4.24, 1.4], ["N", 13.17, -4.24, 4.27], ["N", 5.75, 3.43, -1.34], ["N", 11.8, -1.74, -1.43], ["N", 11.71, -1.7, 1.32], ["N", 11.72, -1.71, 4.2], ["N", 11.7, -1.71, 7.05], ["N", 11.71, -1.71, 9.91], ["N", 10.18, 0.9, -4.25], ["N", 10.14, 0.96, -1.31], ["N", 10.27, 0.73, 1.32], ["N", 10.27, 0.62, 4.19], ["N", 10.25, 0.73, 7.06], ["N", 10.23, 0.81, 9.82], ["N", 8.9, 3.44, -1.36], ["N", 8.8, 3.47, 1.46], ["N", 8.57, 3.53, 4.22], ["N", 8.68, 3.32, 6.98], ["N", 7.31, 5.81, 1.42], ["N", 7.44, 6.01, 4.16], ["N", 7.28, 5.9, 6.74], ["N", 16.07, -4.24, 1.44], ["N", 8.77, 3.39, -4.14], ["N", 14.63, -1.68, -1.45], ["N", 14.61, -1.7, 1.4], ["N", 14.61, -1.69, 4.25], ["N", 14.62, -1.69, 7.11], ["N", 13.26, 0.92, -1.44], ["N", 13.14, 0.84, 1.35], ["N", 13.14, 0.86, 4.21], ["N", 13.15, 0.84, 7.07], ["N", 13.06, 0.88, 9.82], ["N", 5.75, 8.5, 4.26], ["N", 11.62, 3.44, -4.14], ["N", 11.74, 3.41, -1.41], ["N", 11.83, 3.48, 1.37], ["N", 11.86, 3.48, 4.14], ["N", 11.73, 3.38, 7.1], ["N", 11.67, 3.38, 9.77], ["N", 10.25, 5.95, -1.37], ["N", 10.26, 5.95, 1.49], ["N", 10.12, 6.02, 4.19], ["N", 10.3, 5.87, 6.88], ["N", 10.32, 5.86, 9.82], ["N", 8.9, 8.55, 4.33], ["N", 2.9, -1.6, 1.33], ["N", 17.54, -1.71, 1.43], ["N", 17.54, -1.7, 4.25], ["N", 16.08, 0.81, 1.4], ["N", 16.05, 0.83, 4.23], ["N", 16.05, 0.84, 7.07], ["N", 8.86, 8.53, 1.42], ["N", 14.66, 3.3, -1.42], ["N", 14.63, 3.32, 1.36], ["N", 14.61, 3.36, 4.18], ["N", 14.59, 3.39, 7.0], ["N", 14.62, 3.37, 9.84], ["N", 8.77, -6.79, 7.04], ["N", 13.08, 6.02, -1.34], ["N", 13.17, 5.98, 1.4], ["N", 13.31, 6.02, 4.09], ["N", 7.4, -4.17, 1.44], ["N", 7.29, -4.23, 4.17], ["N", 11.69, 8.49, 1.43], ["N", 5.86, -1.69, -1.36], ["N", 5.96, -1.65, 1.37], ["N", 18.99, 0.84, 4.22], ["N", 11.68, 8.49, -1.39], ["N", 17.58, 3.24, 1.4], ["N", 17.54, 3.37, 4.17], ["N", 17.53, 3.39, 7.01], ["N", 11.69, -6.75, 4.26], ["N", 16.03, 5.64, 1.27], ["N", 16.1, 5.78, 4.14], ["N", 10.24, -4.24, 1.34], ["N", 14.53, 8.51, -1.46], ["N", 8.59, -1.54, -4.2], ["N", 8.72, -1.63, -1.38], ["N", 20.47, 3.39, 4.19], ["N", 14.61, -6.75, 1.43], ["N", 13.13, -4.24, -1.49], ["N", 11.76, -1.7, -4.26], ["Ta", 21.91, 2.54, 5.63], ["Ta", 5.83, -5.09, 5.56], ["Ta", 2.94, -0.02, -2.75], ["Ta", 2.95, 0.04, 0.08], ["Ta", 2.97, -0.24, 3.06], ["Ta", 8.77, -5.06, 2.79], ["Ta", 8.77, -5.1, 5.62], ["Ta", 8.76, -5.08, 8.45], ["Ta", 7.35, -2.55, -0.02], ["Ta", 7.32, -2.51, 2.79], ["Ta", 7.32, -2.54, 5.6], ["Ta", 13.15, -7.59, 2.84], ["Ta", 5.86, 0.03, -2.77], ["Ta", 5.93, 0.01, 0.03], ["Ta", 5.88, -0.03, 2.8], ["Ta", 5.87, 0.01, 5.59], ["Ta", 4.41, 2.57, 0.22], ["Ta", 11.68, 5.06, -5.58], ["Ta", 11.68, -5.1, -0.07], ["Ta", 11.7, -5.07, 2.81], ["Ta", 11.7, -5.07, 5.69], ["Ta", 10.27, -2.56, -0.2], ["Ta", 10.26, -2.55, 2.75], ["Ta", 10.25, -2.55, 5.62], ["Ta", 10.23, -2.57, 8.45], ["Ta", 8.75, -0.01, -5.59], ["Ta", 8.83, -0.01, -2.79], ["Ta", 8.77, 0.0, 0.0], ["Ta", 8.84, -0.02, 2.79], ["Ta", 8.86, -0.01, 5.59], ["Ta", 8.78, -0.04, 8.42], ["Ta", 7.33, 2.55, -2.61], ["Ta", 7.31, 2.64, 2.64], ["Ta", 7.34, 2.56, 5.55], ["Ta", 5.84, 5.04, 0.09], ["Ta", 5.93, 5.09, 3.02], ["Ta", 14.61, -5.08, -0.01], ["Ta", 14.62, -5.07, 2.87], ["Ta", 13.04, -2.46, -3.04], ["Ta", 13.16, -2.56, -0.07], ["Ta", 13.16, -2.55, 2.8], ["Ta", 13.15, -2.54, 5.67], ["Ta", 11.72, -0.02, -0.19], ["Ta", 11.67, -0.02, 2.76], ["Ta", 11.68, 0.0, 5.61], ["Ta", 11.69, -0.02, 8.44], ["Ta", 11.69, 0.0, 11.25], ["Ta", 10.24, 2.55, -5.58], ["Ta", 10.25, 2.55, -2.73], ["Ta", 10.25, 2.59, 0.19], ["Ta", 10.2, 2.52, 8.26], ["Ta", 8.78, 5.09, -2.75], ["Ta", 8.81, 5.05, 0.08], ["Ta", 8.74, 5.08, 2.91], ["Ta", 8.84, 5.08, 5.76], ["Ta", 7.35, 7.61, 5.58], ["Ta", 16.08, -2.54, 0.0], ["Ta", 16.07, -2.55, 2.84], ["Ta", 14.63, 0.0, -0.03], ["Ta", 14.6, -0.01, 2.8], ["Ta", 14.59, 0.01, 5.67], ["Ta", 14.62, -0.02, 8.61], ["Ta", 13.27, 2.5, -3.02], ["Ta", 13.22, 2.56, -0.06], ["Ta", 13.12, 2.56, 2.78], ["Ta", 12.95, 2.66, 5.59], ["Ta", 13.12, 2.54, 8.43], ["Ta", 13.15, 2.48, 11.23], ["Ta", 11.73, 5.12, -2.78], ["Ta", 11.74, 5.13, 0.04], ["Ta", 11.75, 5.09, 2.96], ["Ta", 11.57, 5.18, 8.22], ["Ta", 10.24, 7.65, 0.04], ["Ta", 10.23, 7.67, 2.88], ["Ta", 10.23, 7.62, 5.81], ["Ta", 17.53, -0.02, 2.82], ["Ta", 17.52, 0.01, 5.65], ["Ta", 16.12, 2.54, -0.04], ["Ta", 16.08, 2.5, 2.78], ["Ta", 16.04, 2.54, 5.61], ["Ta", 16.09, 2.54, 8.45], ["Ta", 14.87, 5.19, -0.3], ["Ta", 14.69, 5.06, 2.69], ["Ta", 14.6, 5.08, 5.55], ["Ta", 13.13, 7.64, -2.8], ["Ta", 13.18, 7.67, 0.01], ["Ta", 13.21, 7.69, 2.79], ["Ta", 19.01, 2.52, 2.76], ["Ta", 18.99, 2.55, 5.61], ["Ta", 17.52, 5.04, 2.55]]}, "notes_on_the_results": {"doubts": ["The perfect crystal should give zero, but gives 270 µΩ·cm in r²SCAN, 180 µΩ·cm in PBEsol and 180 µΩ·cm in LDA, as the fit can take low transitions between a crystal's own bands for scattering. So the method may not resolve this value, which could be much too high.", "The perfect crystal has few or slow carriers, which so few k-points sample poorly, so with few or weak defects the value may be off severalfold."]}, "run_times": ["relaxations with the learned potential PET-MAD, and not DFT, 4 runs (192 to 204 atoms): 27 to 33 s each on 4 vCPUs (AMD EPYC, Intel Xeon).", "PBEsol relaxation, in VASP, 4 runs (192 to 204 atoms): 899 to 1,956 s each on 32 vCPUs (AMD EPYC).", "r²SCAN single point with optical matrix elements, in VASP, 6 runs (192 to 204 atoms): 1,203 to 4,247 s each on 32 vCPUs (AMD EPYC).", "PBEsol single point with optical matrix elements, in VASP, 6 runs (192 to 204 atoms): 589 to 1,326 s each on 32 vCPUs (AMD EPYC, Intel Xeon).", "LDA single point with optical matrix elements, in VASP, 6 runs (192 to 204 atoms): 591 to 1,034 s each on 32 vCPUs (AMD EPYC)."]}